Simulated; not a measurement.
{"material": "amorphous La₆₁Al₃₉ oxynitride with 49% N", "nominal_atomic_percent": {"Al": 17.69, "La": 27.67, "N": 26.78, "O": 27.87}, "how_its_cells_were_made": "The learned potential PET-MAD-S 1.6 cooled 6 melts of about 97 atoms (starting temperature 3400 to 3900 K) at 75 to 86 K/ps, with its pressure corrected to DFT's, to 45% of their starting temperature, and then to 300 K in a few ps. VASP, in r²SCAN+rVV10 without spin, then relaxed each glass's atoms and volume at 0 K. Springs kept the hot anions from pairing. So fast a quench leaves more disorder than a real glass has, and the composition may really crystallise or unmix.", "cell": "Number 1 of 6. One cell's values scatter about the glass's.", "atoms_in_the_cell": {"Al": 17, "La": 27, "N": 26, "O": 27}, "structure": {"method": "A learned potential's quench, last relaxed in r²SCAN+rVV10 by our DFT code.", "cubic_cell_side_angstrom": 11.538, "positions_angstrom": {"Al": [[8.63, 11.22, 4.26], [1.28, 7.77, 3.05], [5.16, 8.64, 4.41], [5.05, 10.39, 10.32], [2.17, 4.38, 11.33], [4.48, 10.53, 6.82], [6.31, 4.73, 8.32], [9.86, 9.71, 9.35], [5.26, 0.08, 3.87], [7.92, 2.09, 3.75], [4.57, 5.16, 10.95], [9.01, 6.64, 7.81], [9.05, 1.86, 0.79], [3.92, 5.22, 7.7], [8.07, 10.75, 10.7], [2.6, 8.04, 5.82], [2.47, 7.81, 11.34]], "La": [[10.23, 0.26, 6.85], [4.14, 1.95, 9.32], [0.45, 7.57, 7.93], [7.15, 9.4, 1.92], [4.96, 2.97, 5.51], [8.29, 1.91, 9.09], [3.15, 10.7, 1.34], [7.02, 7.24, 10.49], [9.86, 8.08, 4.54], [1.88, 10.52, 9.28], [7.52, 9.43, 7.28], [2.24, 5.16, 5.02], [4.27, 6.48, 2.24], [6.72, 5.95, 4.98], [2.03, 10.86, 5.03], [11.26, 5.09, 2.33], [7.87, 5.42, 1.8], [5.84, 2.01, 0.93], [0.04, 1.83, 3.69], [11.06, 10.58, 1.56], [10.36, 4.58, 9.65], [9.61, 4.09, 5.84], [4.3, 8.07, 8.4], [0.39, 1.89, 11.17], [10.46, 7.73, 0.03], [3.06, 3.05, 2.52], [1.14, 2.67, 7.32]], "N": [[0.67, 0.83, 5.86], [10.16, 2.71, 7.75], [6.01, 5.63, 0.48], [9.33, 7.9, 9.12], [9.6, 2.72, 10.81], [10.6, 5.85, 7.31], [10.54, 1.19, 1.56], [8.61, 11.05, 8.9], [7.01, 0.44, 3.63], [0.98, 8.29, 4.85], [4.78, 10.99, 8.57], [9.43, 1.41, 4.6], [3.62, 9.13, 10.62], [2.81, 9.51, 6.98], [9.71, 9.97, 11.21], [5.5, 9.12, 6.16], [5.48, 4.97, 6.67], [2.99, 6.04, 11.53], [8.97, 10.12, 5.7], [3.91, 3.38, 11.33], [6.61, 9.61, 10.9], [4.5, 4.6, 3.65], [1.19, 3.58, 1.23], [6.29, 7.63, 3.3], [2.75, 6.58, 7.09], [4.97, 5.73, 9.21]], "O": [[1.02, 7.94, 10.28], [1.07, 4.04, 9.95], [8.2, 7.26, 6.38], [8.18, 7.58, 0.89], [4.44, 1.11, 2.64], [6.23, 3.01, 8.74], [1.78, 6.05, 2.99], [4.67, 0.33, 11.3], [9.11, 5.82, 3.89], [2.19, 8.43, 1.6], [1.34, 11.22, 11.5], [3.66, 7.66, 4.45], [4.43, 0.26, 5.49], [9.16, 10.0, 3.01], [7.28, 3.44, 4.73], [1.48, 11.48, 2.86], [4.78, 10.02, 3.28], [7.94, 5.4, 8.59], [3.32, 3.56, 7.58], [7.73, 0.77, 0.06], [11.31, 9.94, 8.34], [0.02, 4.1, 4.54], [1.86, 1.29, 9.02], [2.56, 2.88, 4.84], [11.15, 7.65, 2.39], [8.01, 2.76, 2.01], [9.89, 5.51, 0.41]]}}, "density": {"method": "The volume that VASP's r²SCAN+rVV10 gave after the learned potential's quench.", "known_error": "It was 4% from the measured density (root mean square) in 45 oxide glasses and dense films.", "g_per_cm3": 5.41}, "thermal_conductivity": {"method": "Calculated by the harmonic theory of Allen and Feldman, in r²SCAN+rVV10 without spin, by our plane-wave PAW DFT code. That relaxed the cell's atoms again at its volume, to 0.003 eV/Å, and found its force constants by perturbation theory, at 500 eV and Γ. They were interpolated to 4×4×4 wavevectors, with the long-ranged forces of the Born charges. A mode's diffusivity sums its couplings to the others by the heat flux, and we gave that sum's delta function a Gaussian's standard deviation of 1.1 meV, which is four spacings of the lower half of the modes. The modes have Bose–Einstein statistics, and the structure is frozen at every temperature. Anharmonicity, the long free paths of sound waves, any electrons' heat and a film's interfaces are left out.", "known_error": "It usually reads low, and it failed its check on films. For about 55 bulk oxide glasses at room temperature, it gave a median 0.8 of the measured value, and 0.65 to 1.1 for eight in ten. About a quarter of those were measured as diffusivities, which we multiplied by our own heat capacities. For 19 oxide and nitride films the median was 0.8 too, but that range was 0.5 to 1.6, and it predicted the changes between one laboratory's films no better than assuming none. In–Zn and In–Ga–Zn oxides read 0.45 to 0.75, and no oxide of Hf or Zr could be checked. Other temperatures are nearly unchecked, and the cold values can be much lower still, as Si₃N₄'s was at 100 K.", "at_300_k_w_per_m_k": 0.73, "along_x_y_and_z_at_300_k_w_per_m_k": [0.703, 0.715, 0.772], "by_temperature_w_per_m_k": {"100 K": 0.371, "150 K": 0.509, "200 K": 0.61, "250 K": 0.681, "300 K": 0.73, "400 K": 0.791, "500 K": 0.823, "600 K": 0.843}}, "dielectric_response": {"method": "Perturbation theory in r²SCAN+rVV10 by our DFT code, on a shifted 2×2×2 mesh, with the ions' part from the harmonic modes at Γ. One soft mode can dominate that part in a cell.", "known_error": "These weren't themselves checked against measurements. In 356 oxide cells both constants were a median 2% above those of a method in VASP, whose static constant erred by about 25% against measured oxides. That one was 1.6 to 1.8 times too high for five of nine films with much La or Zr, and only 0.4 to 0.6 of the four highest measured constants, those of Nb₂O₅, SrTa₂O₆, LaLuO₃ and a bismuth borate.", "electronic_dielectric_constant": 5.11, "static_dielectric_constant": 21.1, "mean_born_charges_e": {"Al": 2.52, "La": 3.94, "N": -3.05, "O": -2.59}}, "run_times": ["r²SCAN+rVV10 relaxation, perturbation theory with a field and Allen–Feldman sums in our DFT code (97 atoms): 560 s on 16 vCPUs (AMD EPYC)."]}